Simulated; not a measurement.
{"formula": "Y6FeSb2", "space_group": "P-62m", "property": "surface energy and work function", "of": {"face": "(1 1 -2 0)", "terminations": ["2 Y, with FeSb2 at 0.98 Å beneath it as cut", "Y, with 2 Y at 0.29 Å beneath it as cut"]}, "method": {"name": "r²SCAN+rVV10 on a slab", "program": "dft", "known_error": "In our r²SCAN tests on four faces of Fe and Ni, work functions were 0.25 to 1.0 eV too low, and Fe's mean surface energy matched measurement; other magnets' are untested."}, "notes": ["The slab was started in the crystal's magnetic order, and no other was tried at the face.", "The surface stress is rough: in our test on one face of a metal, it went from 0.8 to 1.9 N/m with the mesh and the thickness.", "The moments are sizes, for each element's outermost atoms, however deep those lie. Each is within a sphere whose radius is about 0.4 of its atom's shortest bond, so a change in that bond at the face changes the value by that alone.", "The cut breaks 16.8 Y–Y (3.57 to 3.61 Å), 13.4 Y–Sb (3.19 to 3.26 Å) and 1.7 Y–Fe (3.32 Å) bonds per nm², for the two new faces together.", "The slab's two sides differ, so its energy and stress are their means, and any pair of numbers is in the order of the terminations.", "The slab is bare and stoichiometric. A learned potential (PET-OMat) chose its cut and starting positions, from which r²SCAN+rVV10 relaxed it, with its middle held. A reconstruction may have been missed, and no other thickness was tried.", "The values leave out spin–orbit coupling.", "The remaining notes are on the crystal's structure and ground state.", "r²SCAN puts the magnetic metals Cr, Fe and Co too low in energy beside many of their compounds, so one that has been made can seem unstable, most of all where that element is among its competing phases.", "r²SCAN+rVV10 can give a metal moments that are too large, or that the real one lacks, and can choose the wrong order."], "caution": "The crystal's structure or ground state is in some doubt; see the notes after the results.", "values": {"mean_surface_energy_J_per_m2": 1.08, "work_function_eV": [3.08, 3.16], "mean_tensile_surface_stress_averaged_over_directions_N_per_m": 1.0, "outer_atoms_move_out_from_slab_middle_A": [{"Y": {"least": 0.0, "greatest": 0.11}}, {"Y": 0.17}], "moment_within_spheres_of_topmost_atoms_μB": [{"Fe": 2.63}, {"Fe": 2.58}], "their_moment_within_spheres_in_the_crystal_μB": [{"Fe": 2.72}, {"Fe": 2.72}]}, "structure": {"cell": {"a": 8.225, "c": 4.175}, "sites": [["Y", "3f", 0.4041, 0, 0], ["Y", "3g", 0.7615, 0, 0.5], ["Fe", "1a", 0, 0, 0], ["Sb", "2d", "1/3", "2/3", 0.5]], "relaxed_in": "r²SCAN+rVV10", "starting_structure": "a measured one from the Crystallography Open Database", "slab": {"atoms": 72, "thickness_A": 16.4, "surface_cell": {"a": 4.18, "b": 28.49, "gamma": 90.0}}}, "ground_state": {"method": "r²SCAN+rVV10", "program": "dft", "energy_above_hull_meV_per_atom": 27, "magnetic_order": "antiferromagnetic"}, "notes_on_the_results": {"notes": ["The remaining notes are on the crystal's structure and ground state.", "In its magnetic order, a distortion shifts atoms by up to 0.06 Å, which is averaged out in the structure that is given."]}, "run_times": {"this_property": ["The learned potential PET-OMat, first guess at the structure, which DFT may not use (36 atoms): 11 s on 4 vCPUs (AMD EPYC).", "The learned potential PET-OMat, screening and relaxations of candidate slabs, 5 runs: from 10 s (at most 96 atoms) to 3.4 min (at most 112 atoms, 3 faces) on 16 vCPUs (AMD EPYC), summing to 8.2 min.", "r²SCAN+rVV10 relaxation in a fixed cell, 2 runs (36 atoms, 45 k-points, spin-polarised, cell with vacuum, 5 steps): 5.9 to 6.2 min each on 16 vCPUs (AMD EPYC).", "r²SCAN+rVV10 relaxation in a fixed cell (72 atoms, 18 k-points, spin-polarised, cell with vacuum, 8 steps): 25 min on 32 vCPUs (AMD EPYC).", "r²SCAN+rVV10 single point, 4 runs (36 atoms, spin-polarised): from 5.3 min to 8.5 min (both of those: 91 k-points, cell with vacuum) on 16 vCPUs (AMD EPYC), summing to 28 min.", "r²SCAN+rVV10 single point (72 atoms, 26 k-points, spin-polarised, cell with vacuum): 13 min on 32 vCPUs (AMD EPYC).", "r²SCAN+rVV10 relaxation in a fixed cell (108 atoms, 10 k-points, spin-polarised, cell with vacuum, 10 steps): 29 min on 32 vCPUs (AMD EPYC).", "r²SCAN+rVV10 single point (108 atoms, 14 k-points, spin-polarised, cell with vacuum): 17 min on 32 vCPUs (AMD EPYC).", "r²SCAN+rVV10 single point (36 atoms, 224 k-points, spin-polarised): 5.8 min on 16 vCPUs (AMD EPYC).", "Together these used 59 vCPU-hours.", "These runs were for 4 cuts of its faces together."]}}